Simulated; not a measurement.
{"material": "HfH₂ on 3C-SiC(110)", "family": "contacts to silicon carbide", "design": {"semiconductor": "3C-SiC", "face": "(110)", "contact": "HfH2"}, "name": "HfH₂ on 3C-SiC(110)", "semiconductor": "3C-SiC", "semiconductor_face": "(110)", "contact": "HfH2", "contact_structure": "relaxed from COD 2310961", "contact_space_group": "I4/mmm", "spin": "none, so any magnetic order is left out", "terminating_element": null, "segregated_element": null, "method": "Periodic cells of alternating semiconductor and contact, each with two interfaces and its own orientation of the contact, which takes the strain. The learned potential PET-MAD chose each cell's endings and arrangement. Our DFT code then relaxed all but the semiconductor's middle in r²SCAN (PAW, 480 eV). A barrier joins r²SCAN's Fermi level to the bulk's HSE06 band edges through the electrostatic potential in that middle, with spin–orbit coupling in the valence edge. It and the interface energy are means of the cell's two interfaces. The interface energy is against the bulk semiconductor and the strained contact, whose strain energy is the learned potential's, at the chemical potentials given, which are in the middle of any range that is left free, and against the pure element for any added atoms. That with no reservoir has each cell at the potentials that favour it least, of those that the two crystals allow. A relaxation has settled once its forces are under 0.12 eV/Å and the next step promises under 0.03 eV, or once they are under 0.35 eV/Å and two steps have gained under 0.03 eV.", "check_against_measurements": {"summary": "This method failed its comparison with measurements on such contacts. Against 8 published barriers of cleanly laid or reacted contacts on bare 6H-SiC, it was 0.39 eV off (root mean square), and 0.18 eV too high on average. Seven more, on oxygen-covered 3C-SiC, were 0.71 eV too low. Over all 15, the difference between two contacts was 0.51 eV off, which is worse than the 0.41 eV of predicting none, and had the right sign in only 12 of 23 pairs that differ by 0.2 eV or more. Most compounds, and interface energies, are unchecked. The calculated gaps are 0.11 to 0.14 eV under the measured ones in Hara's thesis (Kyoto University). So these values are this method's, and aren't known to be a real contact's.", "properties": {}}, "notes": ["every interface is clean and at 0 K; the search lets the outer 3 to 4 Å of each crystal mix, which for a reactive metal can take up most or all of the contact, as that may be only 11 Å thick", "the search is short and can miss the lowest arrangement, and the barriers have no image lowering or band bending", "the k-mesh is shifted to leave out the zone's centre, so states at a band's very edge aren't sampled; a negative barrier means that the Fermi level lies in the band, and its size is rough", "VASP supplied the band edges' small steps from the k-mesh to the true extrema, and the spin–orbit shift"], "caution": "Some of these results are doubtful; see the notes after them.", "electron_barrier_eV": 0.62, "hole_barrier_eV": 1.6, "hse06_band_gap_eV": 2.22, "interface_energy_J_per_m2": 2.01, "interface_energy_with_no_reservoir_J_per_m2": 2.44, "values_are": "means over the cells", "cells_without_a_result": 0, "barrier_standard_error_eV": 0.19, "barrier_standard_error_is": "from the 0.27 eV by which such a contact's cells usually scatter", "chemical_potentials_against_the_elements_eV": {"Si": -0.36, "C": -0.36, "Hf": -0.8, "H": -0.4}, "cells": [{"contact_face": "(101)", "contact_strains_percent": [5.2, -5.0], "area_angstrom2": 67.0, "formula": "C70H72Hf42Si70", "electron_barrier_eV": 0.53, "hole_barrier_eV": 1.69, "interface_energy_J_per_m2": 1.85, "k_mesh": [6, 2, 1], "largest_force_eV_per_angstrom": 0.319, "relaxation_settled": true, "thickest_mixed_layer_angstrom": 0.0, "contact_atoms": 114, "contact_atoms_over_3.6_angstrom_from_the_semiconductors": 84, "structure_from_the_learned_potential": {"lattice_angstrom": [[3.079, 4.354, 0.0], [-9.236, 8.707, 0.0], [1.431, -3.204, 37.796]], "species": ["Hf", "Hf", "Hf", "Hf", "Hf", "Hf", "Hf", "H", "H", "H", "H", "H", "H", "H", "H", "H", "H", "H", "H", "H", "H", "Hf", "Hf", "Hf", "Hf", "Hf", "Hf", "Hf", "H", "C", "C", "C", "Si", "Si", "C", "Si", "Si", "Si", "C", "Si", "Si", "Si", "C", "C", "Si", "C", "C", "C", "Si", "Si", "C", "Si", "C", "Si", "C", "Si", "C", "Si", "C", "Si", "C", "Si", "C", "Si", "C", "Si", "C", "Si", "C", "Si", "C", "Si", "C", "Si", "C", "Si", "C", "Si", "C", "Si", "C", "Si", "C", "Si", "C", "Si", "C", "Si", "C", "Si", "C", "Si", "C", "Si", "C", "Si", "C", "Si", "C", "Si", "C", "Si", "C", "Si", "C", "Si", "C", "Si", "C", "Si", "C", "Si", "C", "Si", "C", "Si", "C", "Si", "C", "Si", "C", "Si", "C", "Si", "C", "Si", "C", "Si", "C", "Si", "Si", "C", "Si", "C", "Si", "C", "C", "C", "Si", "C", "C", "Si", "Si", "Si", "C", "Si", "Si", "C", "C", "Si", "C", "C", "C", "Si", "C", "C", "Si", "Si", "Si", "C", "Si", "Si", "C", "Si", "Si", "Si", "C", "C", "C", "H", "Hf", "Hf", "Hf", "Hf", "Hf", "Hf", "Hf", "H", "H", "H", "H", "H", "H", "H", "H", "H", "H", "H", "H", "H", "H", "Hf", "Hf", "Hf", "Hf", "Hf", "Hf", "Hf", "H", "H", "H", "H", "H", "H", "H", "H", "H", "H", "H", "H", "H", "H", "Hf", "Hf", "Hf", "Hf", "Hf", "Hf", "Hf", "H", "H", "H", "H", "H", "H", "H", "H", "H", "H", "H", "H", "H", "H", "Hf", "Hf", "Hf", "Hf", "Hf", "Hf", "Hf", "H", "H", "H", "H", "H", "H", "H", "H", "H", "H", "H", "H", "H", "H"], "cartesian_positions_angstrom": [[-1.888, 3.325, -13.347], [-1.89, 6.426, -13.332], [1.209, 4.588, -13.312], [-4.948, 5.193, -13.293], [-8.026, 10.18, -13.268], [-4.946, 8.341, -13.258], [-4.966, 11.441, -13.247], [0.069, 3.094, -12.669], [-2.993, 8.032, -12.653], [-6.074, 6.806, -12.632], [0.066, 6.168, -12.638], [-3.001, 4.906, -12.594], [-9.165, 8.672, -12.56], [-6.074, 9.929, -12.511], [-2.006, 6.326, -11.349], [-1.984, 3.257, -11.328], [-8.123, 10.097, -11.28], [-5.051, 5.051, -11.234], [1.125, 4.548, -11.236], [-5.075, 11.433, -11.18], [-5.014, 8.287, -11.166], [-6.126, 6.701, -10.61], [-0.04, 6.162, -10.597], [-0.014, 2.992, -10.592], [-3.074, 7.84, -10.526], [-3.097, 4.816, -10.497], [3.018, 4.341, -10.442], [-6.148, 9.882, -10.426], [-1.135, 4.589, -10.208], [-3.07, 3.274, -8.577], [-6.161, 7.686, -8.555], [-6.17, 11.903, -8.504], [-4.562, 6.612, -8.416], [-1.516, 2.19, -8.412], [0.007, 3.272, -8.418], [-4.605, 10.903, -8.394], [1.498, 2.164, -8.398], [-1.59, 6.637, -8.4], [-3.084, 7.74, -8.376], [-3.072, 4.339, -7.003], [-6.152, 8.705, -6.973], [-6.171, 13.007, -6.959], [-1.548, 5.44, -6.942], [-4.597, 5.454, -6.928], [-0.01, 4.354, -6.945], [1.542, 5.409, -6.925], [-7.719, 9.742, -6.907], [-4.613, 9.8, -6.89], [-3.07, 8.754, -6.885], [-4.621, 10.894, -5.37], [-6.152, 7.622, -5.409], [-1.539, 6.533, -5.388], [-3.077, 3.268, -5.423], [-4.603, 6.544, -5.379], [-3.069, 7.63, -5.373], [-7.709, 10.874, -5.383], [-6.17, 11.961, -5.392], [-1.538, 2.176, -5.389], [-0.005, 3.268, -5.391], [-6.157, 8.708, -3.848], [-4.618, 9.796, -3.848], [-3.079, 4.354, -3.848], [-1.539, 5.442, -3.848], [-3.079, 8.708, -3.848], [-4.618, 5.442, -3.848], [-9.236, 8.708, -3.848], [-7.696, 9.796, -3.848], [0.0, 4.354, -3.848], [1.539, 5.442, -3.848], [-4.618, 10.884, -2.309], [-6.157, 7.619, -2.309], [-1.539, 6.531, -2.309], [-3.079, 3.265, -2.309], [-4.618, 6.531, -2.309], [-3.079, 7.619, -2.309], [-7.696, 10.884, -2.309], [-6.157, 11.973, -2.309], [-1.539, 2.177, -2.309], [0.0, 3.265, -2.309], [-6.157, 8.708, -0.77], [-4.618, 9.796, -0.77], [-3.079, 4.354, -0.77], [-1.539, 5.442, -0.77], [-3.079, 8.708, -0.77], [-4.618, 5.442, -0.77], [-9.236, 8.708, -0.77], [-7.696, 9.796, -0.77], [0.0, 4.354, -0.77], [1.539, 5.442, -0.77], [-4.618, 10.884, 0.77], [-6.157, 7.619, 0.77], [-1.539, 6.531, 0.77], [-3.079, 3.265, 0.77], [-4.618, 6.531, 0.77], [-3.079, 7.619, 0.77], [-7.696, 10.884, 0.77], [-6.157, 11.973, 0.77], [-1.539, 2.177, 0.77], [0.0, 3.265, 0.77], [-6.157, 8.708, 2.309], [-4.618, 9.796, 2.309], [-3.079, 4.354, 2.309], [-1.539, 5.442, 2.309], [-3.079, 8.708, 2.309], [-4.618, 5.442, 2.309], [-9.236, 8.708, 2.309], [-7.696, 9.796, 2.309], [0.0, 4.354, 2.309], [1.539, 5.442, 2.309], [-4.618, 10.884, 3.848], [-6.157, 7.619, 3.848], [-1.539, 6.531, 3.848], [-3.079, 3.265, 3.848], [-4.618, 6.531, 3.848], [-3.079, 7.619, 3.848], [-7.696, 10.884, 3.848], [-6.157, 11.973, 3.848], [-1.539, 2.177, 3.848], [0.0, 3.265, 3.848], [-6.157, 8.71, 5.386], [-4.616, 9.797, 5.394], [-3.078, 4.352, 5.391], [-1.539, 5.442, 5.399], [-3.075, 8.709, 5.387], [-4.615, 5.443, 5.382], [-9.238, 8.703, 5.388], [-7.7, 9.793, 5.391], [-0.0, 4.353, 5.391], [1.539, 5.441, 5.389], [-4.612, 6.538, 6.913], [-1.541, 2.172, 6.93], [-6.154, 7.624, 6.922], [1.532, 2.168, 6.936], [-6.162, 11.961, 6.926], [-4.613, 10.885, 6.939], [-3.072, 7.623, 6.928], [-0.003, 3.262, 6.933], [-3.078, 3.263, 6.935], [-1.537, 6.527, 6.951], [-4.607, 5.456, 8.443], [1.538, 5.437, 8.468], [-6.155, 8.716, 8.456], [-3.061, 8.722, 8.459], [3.064, 4.332, 8.462], [-7.712, 9.775, 8.48], [-3.082, 4.354, 8.471], [0.003, 4.347, 8.475], [-4.608, 9.801, 8.494], [-1.539, 5.436, 8.512], [-4.604, 6.567, 9.966], [-6.141, 7.63, 9.983], [-6.183, 11.907, 9.987], [-3.06, 7.626, 10.0], [-1.54, 2.178, 10.016], [-3.086, 3.25, 10.013], [0.006, 3.235, 10.013], [-7.718, 10.821, 10.05], [-4.601, 10.887, 10.058], [-1.54, 6.511, 10.089], [-4.604, 5.521, 11.445], [3.027, 4.321, 11.472], [0.023, 4.41, 11.478], [1.536, 5.455, 11.486], [-3.018, 8.771, 11.493], [-6.125, 8.746, 11.496], [-3.119, 4.399, 11.509], [-7.721, 9.713, 11.6], [-4.594, 9.875, 11.635], [-1.546, 5.454, 11.666], [-0.392, 2.387, 13.272], [-7.659, 7.696, 13.51], [-7.67, 10.882, 13.549], [-1.512, 7.05, 13.569], [-4.599, 5.766, 13.58], [1.584, 5.185, 13.658], [-1.514, 4.011, 13.671], [-4.56, 8.887, 13.7], [-5.715, 10.53, 14.24], [0.419, 6.786, 14.285], [-2.676, 5.585, 14.311], [-5.722, 7.347, 14.31], [-8.717, 9.289, 14.304], [-2.605, 8.606, 14.415], [0.478, 3.699, 14.419], [-7.772, 7.629, 15.596], [-7.763, 10.736, 15.633], [-1.621, 6.99, 15.652], [-1.608, 3.887, 15.702], [-4.705, 5.729, 15.733], [-4.696, 8.848, 15.729], [1.478, 5.157, 15.737], [-5.821, 10.468, 16.318], [-5.845, 7.326, 16.346], [0.326, 6.729, 16.361], [-8.876, 9.228, 16.352], [-2.752, 5.482, 16.372], [-2.741, 8.576, 16.407], [0.352, 3.633, 16.396], [-3.887, 10.175, 17.052], [-3.895, 7.066, 17.066], [-3.878, 3.96, 17.058], [2.304, 3.351, 17.025], [-6.943, 8.947, 17.017], [-0.801, 5.218, 17.056], [-0.785, 2.111, 17.054], [-5.964, 10.396, 18.359], [-5.972, 7.276, 18.384], [-2.9, 8.518, 18.429], [0.189, 3.557, 18.414], [-9.042, 9.159, 18.379], [-2.899, 5.415, 18.403], [0.184, 6.664, 18.391], [-4.032, 10.123, 19.079], [-4.04, 7.006, 19.095], [-4.033, 3.902, 19.095], [2.14, 3.287, 19.061], [-7.098, 8.885, 19.054], [-0.954, 5.154, 19.082], [-0.95, 2.043, 19.072], [-5.17, 5.495, 19.786], [-2.09, 6.743, 19.778], [-2.083, 3.637, 19.762], [-5.153, 11.727, 19.742], [-5.164, 8.61, 19.765], [1.0, 4.881, 19.75], [1.005, 1.774, 19.739], [-4.18, 10.058, 21.113], [-4.19, 6.95, 21.128], [-1.118, 8.199, 21.126], [-7.259, 11.933, 21.087], [-7.254, 8.819, 21.089], [-1.117, 5.093, 21.112], [-1.11, 1.984, 21.098], [-5.325, 5.441, 21.82], [-2.251, 6.688, 21.809], [-2.252, 3.579, 21.79], [-5.313, 11.662, 21.771], [-5.32, 8.55, 21.8], [0.833, 4.824, 21.772], [0.842, 1.713, 21.763], [-3.379, 5.174, 22.506], [-0.301, 6.414, 22.477], [-0.298, 3.304, 22.443], [-6.455, 7.04, 22.488], [-3.38, 8.283, 22.511], [2.787, 4.551, 22.432], [-6.45, 10.15, 22.46], [-5.463, 5.388, 23.86], [-2.391, 6.644, 23.84], [-2.401, 3.517, 23.819], [-5.451, 11.596, 23.802], [-5.461, 8.493, 23.839], [0.676, 4.75, 23.804], [-8.545, 10.344, 23.789]]}, "structure_relaxed_in_r2scan": {"lattice_angstrom": [[3.079, 4.354, 0.0], [-9.236, 8.707, 0.0], [1.437, -3.481, 37.768]], "species": ["Hf", "Hf", "Hf", "Hf", "Hf", "Hf", "Hf", "H", "H", "H", "H", "H", "H", "H", "H", "H", "H", "H", "H", "H", "H", "Hf", "Hf", "Hf", "Hf", "Hf", "Hf", "Hf", "H", "C", "C", "C", "Si", "Si", "C", "Si", "Si", "Si", "C", "Si", "Si", "Si", "C", "C", "Si", "C", "C", "C", "Si", "Si", "C", "Si", "C", "Si", "C", "Si", "C", "Si", "C", "Si", "C", "Si", "C", "Si", "C", "Si", "C", "Si", "C", "Si", "C", "Si", "C", "Si", "C", "Si", "C", "Si", "C", "Si", "C", "Si", "C", "Si", "C", "Si", "C", "Si", "C", "Si", "C", "Si", "C", "Si", "C", "Si", "C", "Si", "C", "Si", "C", "Si", "C", "Si", "C", "Si", "C", "Si", "C", "Si", "C", "Si", "C", "Si", "C", "Si", "C", "Si", "C", "Si", "C", "Si", "C", "Si", "C", "Si", "C", "Si", "C", "Si", "Si", "C", "Si", "C", "Si", "C", "C", "C", "Si", "C", "C", "Si", "Si", "Si", "C", "Si", "Si", "C", "C", "Si", "C", "C", "C", "Si", "C", "C", "Si", "Si", "Si", "C", "Si", "Si", "C", "Si", "Si", "Si", "C", "C", "C", "H", "Hf", "Hf", "Hf", "Hf", "Hf", "Hf", "Hf", "H", "H", "H", "H", "H", "H", "H", "H", "H", "H", "H", "H", "H", "H", "Hf", "Hf", "Hf", "Hf", "Hf", "Hf", "Hf", "H", "H", "H", "H", "H", "H", "H", "H", "H", "H", "H", "H", "H", "H", "Hf", "Hf", "Hf", "Hf", "Hf", "Hf", "Hf", "H", "H", "H", "H", "H", "H", "H", "H", "H", "H", "H", "H", "H", "H", "Hf", "Hf", "Hf", "Hf", "Hf", "Hf", "Hf", "H", "H", "H", "H", "H", "H", "H", "H", "H", "H", "H", "H", "H", "H"], "cartesian_positions_angstrom": [[-1.922, 3.381, -13.341], [-1.912, 6.491, -13.327], [1.183, 4.654, -13.312], [-4.952, 5.288, -13.301], [-8.045, 10.256, -13.265], [-4.928, 8.45, -13.236], [-4.968, 11.526, -13.229], [0.042, 3.171, -12.652], [-2.976, 8.105, -12.63], [-6.058, 6.901, -12.63], [0.024, 6.242, -12.602], [-3.028, 4.972, -12.574], [-9.21, 8.723, -12.557], [-6.114, 9.998, -12.489], [-2.029, 6.377, -11.336], [-1.996, 3.303, -11.32], [-8.194, 10.081, -11.281], [-5.044, 5.111, -11.263], [1.052, 4.588, -11.232], [-5.131, 11.419, -11.167], [-5.01, 8.302, -11.178], [-6.144, 6.699, -10.639], [-0.087, 6.218, -10.56], [-0.028, 2.986, -10.585], [-3.06, 7.906, -10.481], [-3.09, 4.845, -10.516], [2.924, 4.261, -10.476], [-6.23, 9.854, -10.452], [-1.123, 4.625, -10.163], [-3.074, 3.251, -8.578], [-6.155, 7.681, -8.586], [-6.155, 11.917, -8.501], [-4.569, 6.571, -8.449], [-1.499, 2.196, -8.412], [0.024, 3.276, -8.415], [-4.599, 10.892, -8.42], [1.506, 2.176, -8.415], [-1.613, 6.62, -8.39], [-3.094, 7.706, -8.35], [-3.075, 4.331, -6.994], [-6.149, 8.703, -6.981], [-6.155, 13.018, -6.948], [-1.549, 5.432, -6.931], [-4.603, 5.448, -6.93], [-0.003, 4.36, -6.939], [1.553, 5.416, -6.924], [-7.706, 9.753, -6.915], [-4.616, 9.807, -6.898], [-3.079, 8.754, -6.883], [-4.62, 10.893, -5.375], [-6.151, 7.621, -5.412], [-1.544, 6.53, -5.387], [-3.079, 3.26, -5.417], [-4.604, 6.54, -5.385], [-3.072, 7.631, -5.37], [-7.704, 10.874, -5.387], [-6.165, 11.964, -5.388], [-1.534, 2.176, -5.388], [-0.001, 3.269, -5.39], [-6.157, 8.708, -3.848], [-4.618, 9.796, -3.848], [-3.079, 4.354, -3.848], [-1.539, 5.442, -3.848], [-3.079, 8.708, -3.848], [-4.618, 5.442, -3.848], [-9.236, 8.708, -3.848], [-7.696, 9.796, -3.848], [0.0, 4.354, -3.848], [1.539, 5.442, -3.848], [-4.618, 10.884, -2.309], [-6.157, 7.619, -2.309], [-1.539, 6.531, -2.309], [-3.079, 3.265, -2.309], [-4.618, 6.531, -2.309], [-3.079, 7.619, -2.309], [-7.696, 10.884, -2.309], [-6.157, 11.973, -2.309], [-1.539, 2.177, -2.309], [0.0, 3.265, -2.309], [-6.157, 8.708, -0.77], [-4.618, 9.796, -0.77], [-3.079, 4.354, -0.77], [-1.539, 5.442, -0.77], [-3.079, 8.708, -0.77], [-4.618, 5.442, -0.77], [-9.236, 8.708, -0.77], [-7.696, 9.796, -0.77], [0.0, 4.354, -0.77], [1.539, 5.442, -0.77], [-4.618, 10.884, 0.77], [-6.157, 7.619, 0.77], [-1.539, 6.531, 0.77], [-3.079, 3.265, 0.77], [-4.618, 6.531, 0.77], [-3.079, 7.619, 0.77], [-7.696, 10.884, 0.77], [-6.157, 11.973, 0.77], [-1.539, 2.177, 0.77], [0.0, 3.265, 0.77], [-6.157, 8.708, 2.309], [-4.618, 9.796, 2.309], [-3.079, 4.354, 2.309], [-1.539, 5.442, 2.309], [-3.079, 8.708, 2.309], [-4.618, 5.442, 2.309], [-9.236, 8.708, 2.309], [-7.696, 9.796, 2.309], [0.0, 4.354, 2.309], [1.539, 5.442, 2.309], [-4.618, 10.884, 3.848], [-6.157, 7.619, 3.848], [-1.539, 6.531, 3.848], [-3.079, 3.265, 3.848], [-4.618, 6.531, 3.848], [-3.079, 7.619, 3.848], [-7.696, 10.884, 3.848], [-6.157, 11.973, 3.848], [-1.539, 2.177, 3.848], [0.0, 3.265, 3.848], [-6.156, 8.714, 5.386], [-4.614, 9.801, 5.394], [-3.078, 4.355, 5.389], [-1.539, 5.444, 5.398], [-3.074, 8.712, 5.386], [-4.615, 5.447, 5.382], [-9.237, 8.706, 5.389], [-7.698, 9.798, 5.394], [0.001, 4.356, 5.39], [1.541, 5.444, 5.388], [-4.611, 6.544, 6.913], [-1.538, 2.181, 6.926], [-6.152, 7.632, 6.923], [1.534, 2.176, 6.939], [-6.16, 11.969, 6.929], [-4.611, 10.895, 6.938], [-3.071, 7.629, 6.927], [0.001, 3.27, 6.932], [-3.077, 3.269, 6.93], [-1.536, 6.534, 6.946], [-4.607, 5.466, 8.443], [1.543, 5.456, 8.465], [-6.149, 8.729, 8.457], [-3.062, 8.73, 8.459], [3.066, 4.346, 8.466], [-7.707, 9.787, 8.486], [-3.082, 4.362, 8.466], [0.011, 4.361, 8.473], [-4.605, 9.817, 8.493], [-1.536, 5.443, 8.506], [-4.605, 6.579, 9.965], [-6.138, 7.652, 9.986], [-6.176, 11.934, 10.002], [-3.063, 7.638, 9.998], [-1.534, 2.206, 10.005], [-3.086, 3.264, 10.003], [0.012, 3.261, 10.016], [-7.71, 10.842, 10.056], [-4.596, 10.908, 10.054], [-1.542, 6.523, 10.075], [-4.611, 5.517, 11.438], [3.019, 4.353, 11.49], [0.047, 4.445, 11.479], [1.543, 5.487, 11.472], [-3.026, 8.764, 11.508], [-6.108, 8.769, 11.5], [-3.136, 4.396, 11.507], [-7.713, 9.733, 11.632], [-4.588, 9.897, 11.632], [-1.553, 5.462, 11.672], [-0.424, 2.443, 13.235], [-7.643, 7.812, 13.529], [-7.718, 10.929, 13.597], [-1.511, 7.128, 13.578], [-4.622, 5.894, 13.546], [1.553, 5.265, 13.657], [-1.476, 4.109, 13.658], [-4.539, 9.007, 13.718], [-5.719, 10.63, 14.247], [0.441, 6.885, 14.282], [-2.694, 5.651, 14.301], [-5.694, 7.468, 14.341], [-8.782, 9.355, 14.316], [-2.589, 8.695, 14.393], [0.457, 3.762, 14.436], [-7.773, 7.698, 15.584], [-7.769, 10.78, 15.64], [-1.625, 7.062, 15.619], [-1.608, 3.945, 15.682], [-4.712, 5.802, 15.697], [-4.696, 8.92, 15.734], [1.445, 5.2, 15.749], [-5.833, 10.527, 16.333], [-5.85, 7.38, 16.347], [0.32, 6.778, 16.354], [-8.894, 9.277, 16.369], [-2.763, 5.54, 16.356], [-2.748, 8.64, 16.402], [0.332, 3.673, 16.41], [-3.9, 10.227, 17.057], [-3.906, 7.12, 17.06], [-3.884, 4.011, 17.054], [2.283, 3.396, 17.049], [-6.954, 8.993, 17.032], [-0.817, 5.264, 17.053], [-0.819, 2.147, 17.059], [-5.963, 10.388, 18.358], [-5.977, 7.276, 18.381], [-2.909, 8.506, 18.414], [0.179, 3.539, 18.421], [-9.049, 9.139, 18.382], [-2.894, 5.407, 18.375], [0.181, 6.661, 18.375], [-4.031, 10.108, 19.077], [-4.04, 6.985, 19.079], [-4.036, 3.888, 19.076], [2.132, 3.26, 19.064], [-7.102, 8.868, 19.064], [-0.953, 5.138, 19.075], [-0.957, 2.017, 19.073], [-5.177, 5.47, 19.778], [-2.1, 6.724, 19.762], [-2.089, 3.613, 19.75], [-5.162, 11.701, 19.745], [-5.166, 8.584, 19.759], [0.989, 4.85, 19.755], [0.988, 1.744, 19.75], [-4.18, 9.957, 21.1], [-4.19, 6.847, 21.105], [-1.119, 8.105, 21.102], [-7.262, 11.836, 21.08], [-7.257, 8.722, 21.084], [-1.117, 4.997, 21.092], [-1.109, 1.886, 21.086], [-5.325, 5.332, 21.805], [-2.256, 6.579, 21.785], [-2.258, 3.475, 21.766], [-5.318, 11.551, 21.763], [-5.316, 8.434, 21.786], [0.831, 4.722, 21.773], [0.838, 1.607, 21.765], [-3.388, 5.065, 22.5], [-0.313, 6.313, 22.452], [-0.31, 3.192, 22.429], [-6.46, 6.921, 22.472], [-3.38, 8.163, 22.504], [2.778, 4.433, 22.426], [-6.454, 10.026, 22.448], [-5.452, 5.2, 23.833], [-2.38, 6.475, 23.799], [-2.405, 3.349, 23.791], [-5.462, 11.399, 23.782], [-5.466, 8.294, 23.807], [0.651, 4.556, 23.789], [-8.557, 10.14, 23.79]]}}, {"contact_face": "(001)", "contact_strains_percent": [-0.7, -6.3], "area_angstrom2": 67.0, "formula": "C70H62Hf34Si70", "electron_barrier_eV": 0.7, "hole_barrier_eV": 1.52, "interface_energy_J_per_m2": 2.18, "k_mesh": [4, 4, 1], "largest_force_eV_per_angstrom": 0.097, "relaxation_settled": true, "thickest_mixed_layer_angstrom": 0.0, "contact_atoms": 96, "contact_atoms_over_3.6_angstrom_from_the_semiconductors": 60, "structure_from_the_learned_potential": {"lattice_angstrom": [[-6.157, 4.354, 0.0], [-3.079, -8.707, 0.0], [-0.762, 2.906, 35.443]], "species": ["Hf", "Hf", "Hf", "Hf", "Hf", "Hf", "H", "H", "H", "H", "H", "H", "H", "H", "H", "H", "H", "H", "Hf", "Hf", "Hf", "Hf", "Hf", "H", "C", "C", "C", "Si", "C", "Si", "C", "Si", "Si", "Si", "Si", "Si", "Si", "C", "C", "Si", "C", "Si", "C", "C", "C", "C", "C", "Si", "C", "Si", "C", "Si", "Si", "Si", "Si", "C", "Si", "C", "Si", "C", "Si", "C", "Si", "C", "Si", "C", "Si", "C", "Si", "C", "Si", "C", "Si", "C", "Si", "C", "Si", "C", "Si", "C", "Si", "C", "Si", "C", "Si", "C", "Si", "C", "Si", "C", "Si", "C", "Si", "C", "Si", "C", "Si", "C", "Si", "C", "Si", "C", "Si", "C", "Si", "C", "Si", "C", "Si", "C", "Si", "C", "Si", "C", "Si", "C", "Si", "C", "Si", "C", "Si", "C", "Si", "C", "Si", "C", "Si", "C", "Si", "C", "Si", "C", "Si", "C", "Si", "Si", "Si", "C", "Si", "C", "Si", "C", "C", "C", "C", "C", "Si", "C", "Si", "C", "C", "Si", "Si", "Si", "Si", "Si", "Si", "C", "Si", "C", "Si", "C", "C", "C", "H", "Hf", "Hf", "Hf", "Hf", "Hf", "H", "H", "H", "H", "H", "H", "H", "H", "H", "H", "H", "H", "Hf", "Hf", "Hf", "Hf", "Hf", "Hf", "H", "H", "H", "H", "H", "H", "H", "H", "H", "H", "H", "H", "Hf", "Hf", "Hf", "Hf", "Hf", "Hf", "H", "H", "H", "H", "H", "H", "H", "H", "H", "H", "H", "H", "Hf", "Hf", "Hf", "Hf", "Hf", "Hf", "H", "H", "H", "H", "H", "H", "H", "H", "H", "H", "H", "H"], "cartesian_positions_angstrom": [[-2.32, -1.332, -14.321], [-6.937, 0.152, -14.258], [-5.479, -2.798, -14.221], [-3.895, 1.642, -14.207], [-3.903, -5.67, -14.172], [-8.459, -4.226, -14.121], [-3.944, -1.965, -13.192], [-3.168, 0.107, -13.141], [-0.727, -0.787, -13.083], [-2.364, -4.846, -13.078], [-5.404, -6.443, -13.038], [-6.181, -1.329, -13.048], [-5.405, 0.907, -13.049], [-1.463, -2.718, -13.03], [-4.61, -4.182, -13.001], [-6.984, -3.43, -12.974], [-4.707, 2.983, -12.949], [-3.076, -7.083, -12.918], [-1.598, 0.654, -12.062], [-3.077, -3.292, -12.03], [-4.672, -0.577, -11.942], [-7.658, -1.892, -11.807], [-6.215, 2.149, -11.612], [-6.157, -5.21, -11.183], [-4.748, 1.051, -10.103], [-4.525, -3.245, -10.099], [-1.557, -3.217, -10.071], [-6.107, -4.281, -10.04], [-7.646, -3.2, -10.021], [-3.039, -8.595, -9.988], [-4.624, -7.546, -9.983], [-6.284, -0.098, -9.932], [-3.102, 0.089, -9.927], [-3.024, -4.417, -9.854], [-4.628, 2.167, -8.553], [-4.59, -2.194, -8.526], [-1.55, -2.149, -8.513], [-6.156, 3.27, -8.507], [-6.165, -5.43, -8.504], [-4.638, -6.523, -8.467], [-3.083, -1.077, -8.462], [-7.681, -2.217, -8.441], [-6.159, -1.137, -8.402], [-3.064, -5.493, -8.385], [-4.618, 1.103, -6.963], [-1.534, -3.25, -6.955], [-4.616, -3.27, -6.952], [-6.16, -4.367, -6.938], [-4.623, -7.62, -6.927], [-3.083, -8.712, -6.932], [-7.699, -3.288, -6.911], [-3.084, 0.007, -6.92], [-6.152, 0.008, -6.917], [-3.072, -4.342, -6.896], [-4.622, -2.18, -5.398], [-6.154, -5.446, -5.392], [-4.617, 2.179, -5.4], [-6.158, -1.086, -5.385], [-1.54, -2.175, -5.394], [-3.075, -5.442, -5.378], [-4.616, -6.532, -5.385], [-3.084, -1.089, -5.39], [-7.695, -2.181, -5.383], [-6.16, 3.262, -5.395], [-3.079, 0.0, -3.848], [-4.618, -3.265, -3.848], [-6.157, -4.354, -3.848], [-4.618, 1.088, -3.848], [0.0, 0.0, -3.848], [-1.539, -3.265, -3.848], [-3.079, -4.354, -3.848], [-1.539, 1.088, -3.848], [-6.157, 0.0, -3.848], [-7.696, -3.265, -3.848], [-4.618, -6.531, -2.309], [-3.079, -1.088, -2.309], [-4.618, -2.177, -2.309], [-6.157, -5.442, -2.309], [-7.696, -2.177, -2.309], [-6.157, 3.265, -2.309], [-1.539, -2.177, -2.309], [-3.079, -5.442, -2.309], [-4.618, 2.177, -2.309], [-6.157, -1.088, -2.309], [-3.079, -4.354, -0.77], [-1.539, 1.088, -0.77], [-3.079, 0.0, -0.77], [-4.618, -3.265, -0.77], [-6.157, 0.0, -0.77], [-7.696, -3.265, -0.77], [0.0, 0.0, -0.77], [-1.539, -3.265, -0.77], [-6.157, -4.354, -0.77], [-4.618, 1.088, -0.77], [-1.539, -2.177, 0.77], [-3.079, -5.442, 0.77], [-4.618, -6.531, 0.77], [-3.079, -1.088, 0.77], [-4.618, 2.177, 0.77], [-6.157, -1.088, 0.77], [-7.696, -2.177, 0.77], [-6.157, 3.265, 0.77], [-4.618, -2.177, 0.77], [-6.157, -5.442, 0.77], [0.0, 0.0, 2.309], [-1.539, -3.265, 2.309], [-3.079, -4.354, 2.309], [-1.539, 1.088, 2.309], [-6.157, -4.354, 2.309], [-4.618, 1.088, 2.309], [-6.157, 0.0, 2.309], [-7.696, -3.265, 2.309], [-3.079, 0.0, 2.309], [-4.618, -3.265, 2.309], [-7.696, -2.177, 3.848], [-6.157, 3.265, 3.848], [-1.539, -2.177, 3.848], [-3.079, -5.442, 3.848], [-4.618, -2.177, 3.848], [-6.157, -5.442, 3.848], [-4.618, 2.177, 3.848], [-6.157, -1.088, 3.848], [-4.618, -6.531, 3.848], [-3.079, -1.088, 3.848], [-6.155, -0.004, 5.384], [-7.699, -3.27, 5.393], [-0.001, 0.0, 5.395], [-1.535, -3.267, 5.376], [-3.082, -0.004, 5.399], [-4.615, -3.27, 5.391], [-6.156, -4.354, 5.401], [-4.618, 1.09, 5.384], [-3.076, -4.356, 5.386], [-1.544, 1.086, 5.388], [-1.533, -2.168, 6.896], [-4.612, 2.183, 6.917], [-4.623, -6.528, 6.919], [-6.159, -1.114, 6.91], [-7.7, -2.184, 6.931], [-3.084, -5.446, 6.926], [-4.621, -2.194, 6.939], [-3.078, -1.096, 6.951], [-6.152, 3.277, 6.954], [-6.157, -5.432, 6.963], [-1.525, -3.32, 8.383], [-4.619, 1.039, 8.402], [-6.141, -0.043, 8.441], [-4.623, -7.612, 8.459], [-3.099, -4.35, 8.466], [-7.694, -3.264, 8.503], [-4.626, -3.258, 8.504], [-3.089, -8.683, 8.511], [-3.052, -0.02, 8.526], [-6.167, -4.367, 8.553], [-1.488, -2.244, 9.852], [-4.64, -6.452, 9.927], [-4.746, 2.079, 9.933], [-3.083, -5.378, 9.979], [-7.654, -2.071, 9.987], [-6.107, -1.028, 10.02], [-4.567, -2.108, 10.04], [-6.174, 3.313, 10.069], [-2.986, -1.074, 10.096], [-6.284, -5.482, 10.105], [-4.619, -3.036, 11.184], [-7.747, -4.376, 11.617], [-6.106, 0.288, 11.804], [-3.13, 1.608, 11.942], [-1.525, -1.102, 12.021], [-3.134, -5.876, 12.059], [-7.689, -0.551, 12.916], [-6.24, -3.543, 12.944], [-5.435, -1.253, 12.971], [-3.059, -2.002, 12.995], [-6.075, 3.82, 13.032], [-6.938, -5.617, 13.051], [-4.633, 0.851, 13.053], [-3.858, -4.26, 13.036], [-6.975, 1.685, 13.07], [-8.419, -2.955, 13.087], [-4.707, -6.414, 13.139], [-2.404, 0.216, 13.19], [-6.912, -2.045, 14.118], [-2.358, -3.49, 14.168], [-5.426, -4.882, 14.208], [-3.933, -0.623, 14.218], [-5.393, 2.332, 14.257], [-3.86, -7.858, 14.322], [-2.376, 0.13, 15.398], [-3.869, -4.206, 15.354], [-6.952, 1.583, 15.353], [-6.935, -5.656, 15.387], [-8.442, -2.747, 15.365], [-5.445, -1.325, 15.353], [-4.649, 0.856, 15.428], [-6.193, -3.453, 15.388], [-3.117, -2.059, 15.392], [-6.161, 3.754, 15.461], [-4.668, -6.369, 15.436], [-7.715, -0.597, 15.364], [-3.114, 1.589, 16.577], [-4.654, -2.768, 16.544], [-1.579, -1.33, 16.557], [-7.704, -4.2, 16.566], [-3.095, -5.658, 16.544], [-6.204, 0.128, 16.547], [-4.636, -6.377, 17.699], [-3.116, -2.052, 17.698], [-6.18, 3.769, 17.693], [-6.177, -3.478, 17.714], [-7.726, -0.589, 17.703], [-4.661, 0.848, 17.699], [-6.946, -5.653, 17.755], [-5.431, -1.321, 17.742], [-2.337, 0.129, 17.745], [-8.48, -2.746, 17.742], [-3.875, -4.214, 17.74], [-6.961, 1.576, 17.741], [-5.4, -4.932, 18.896], [-3.891, -0.608, 18.883], [-3.859, -7.834, 18.872], [-6.96, -2.036, 18.904], [-2.353, -3.495, 18.893], [-5.421, 2.312, 18.87], [-3.863, -4.222, 20.08], [-2.315, 0.121, 19.98], [-8.502, -2.729, 20.058], [-5.427, -1.33, 20.056], [-6.958, 1.584, 20.018], [-6.971, -5.646, 20.011], [-6.177, -3.48, 20.093], [-4.679, 0.854, 20.051], [-4.589, -6.377, 20.077], [-7.754, -0.594, 20.095], [-3.103, -2.043, 20.093], [-6.163, 3.776, 20.059]]}, "structure_relaxed_in_r2scan": {"lattice_angstrom": [[-6.157, 4.354, 0.0], [-3.079, -8.707, 0.0], [-0.757, 2.913, 35.533]], "species": ["Hf", "Hf", "Hf", "Hf", "Hf", "Hf", "H", "H", "H", "H", "H", "H", "H", "H", "H", "H", "H", "H", "Hf", "Hf", "Hf", "Hf", "Hf", "H", "C", "C", "C", "Si", "C", "Si", "C", "Si", "Si", "Si", "Si", "Si", "Si", "C", "C", "Si", "C", "Si", "C", "C", "C", "C", "C", "Si", "C", "Si", "C", "Si", "Si", "Si", "Si", "C", "Si", "C", "Si", "C", "Si", "C", "Si", "C", "Si", "C", "Si", "C", "Si", "C", "Si", "C", "Si", "C", "Si", "C", "Si", "C", "Si", "C", "Si", "C", "Si", "C", "Si", "C", "Si", "C", "Si", "C", "Si", "C", "Si", "C", "Si", "C", "Si", "C", "Si", "C", "Si", "C", "Si", "C", "Si", "C", "Si", "C", "Si", "C", "Si", "C", "Si", "C", "Si", "C", "Si", "C", "Si", "C", "Si", "C", "Si", "C", "Si", "C", "Si", "C", "Si", "C", "Si", "C", "Si", "C", "Si", "Si", "Si", "C", "Si", "C", "Si", "C", "C", "C", "C", "C", "Si", "C", "Si", "C", "C", "Si", "Si", "Si", "Si", "Si", "Si", "C", "Si", "C", "Si", "C", "C", "C", "H", "Hf", "Hf", "Hf", "Hf", "Hf", "H", "H", "H", "H", "H", "H", "H", "H", "H", "H", "H", "H", "Hf", "Hf", "Hf", "Hf", "Hf", "Hf", "H", "H", "H", "H", "H", "H", "H", "H", "H", "H", "H", "H", "Hf", "Hf", "Hf", "Hf", "Hf", "Hf", "H", "H", "H", "H", "H", "H", "H", "H", "H", "H", "H", "H", "Hf", "Hf", "Hf", "Hf", "Hf", "Hf", "H", "H", "H", "H", "H", "H", "H", "H", "H", "H", "H", "H"], "cartesian_positions_angstrom": [[-2.312, -1.33, -14.384], [-6.972, 0.129, -14.296], [-5.475, -2.819, -14.218], [-3.87, 1.662, -14.261], [-3.889, -5.665, -14.218], [-8.448, -4.216, -14.2], [-3.94, -1.953, -13.237], [-3.167, 0.111, -13.22], [-0.698, -0.753, -13.17], [-2.378, -4.841, -13.107], [-5.388, -6.458, -13.089], [-6.165, -1.306, -13.104], [-5.366, 0.878, -13.136], [-1.469, -2.715, -13.135], [-4.552, -4.167, -13.029], [-7.003, -3.409, -12.999], [-4.688, 3.0, -13.015], [-3.079, -7.086, -12.935], [-1.619, 0.603, -12.073], [-3.049, -3.194, -11.995], [-4.661, -0.543, -11.948], [-7.613, -1.807, -11.806], [-6.184, 2.137, -11.769], [-6.176, -5.163, -11.248], [-4.766, 1.032, -10.111], [-4.518, -3.252, -10.079], [-1.546, -3.213, -10.07], [-6.118, -4.269, -10.063], [-7.673, -3.2, -10.039], [-3.032, -8.666, -10.003], [-4.601, -7.574, -9.993], [-6.285, -0.095, -9.922], [-3.1, 0.109, -9.925], [-3.024, -4.422, -9.858], [-4.639, 2.164, -8.545], [-4.594, -2.191, -8.512], [-1.549, -2.142, -8.508], [-6.155, 3.266, -8.471], [-6.166, -5.432, -8.526], [-4.633, -6.527, -8.48], [-3.089, -1.067, -8.466], [-7.683, -2.222, -8.444], [-6.166, -1.137, -8.393], [-3.063, -5.493, -8.386], [-4.62, 1.097, -6.959], [-1.54, -3.253, -6.952], [-4.618, -3.272, -6.946], [-6.16, -4.371, -6.944], [-4.624, -7.615, -6.93], [-3.085, -8.71, -6.922], [-7.698, -3.29, -6.91], [-3.084, 0.009, -6.92], [-6.156, 0.002, -6.912], [-3.076, -4.346, -6.896], [-4.623, -2.18, -5.395], [-6.155, -5.446, -5.394], [-4.619, 2.178, -5.4], [-6.159, -1.086, -5.379], [-1.542, -2.175, -5.393], [-3.075, -5.445, -5.376], [-4.617, -6.532, -5.387], [-3.083, -1.089, -5.39], [-7.694, -2.181, -5.383], [-6.162, 3.263, -5.387], [-3.079, 0.0, -3.848], [-4.618, -3.265, -3.848], [-6.157, -4.354, -3.848], [-4.618, 1.088, -3.848], [0.0, 0.0, -3.848], [-1.539, -3.265, -3.848], [-3.079, -4.354, -3.848], [-1.539, 1.088, -3.848], [-6.157, 0.0, -3.848], [-7.696, -3.265, -3.848], [-4.618, -6.531, -2.309], [-3.079, -1.088, -2.309], [-4.618, -2.177, -2.309], [-6.157, -5.442, -2.309], [-7.696, -2.177, -2.309], [-6.157, 3.265, -2.309], [-1.539, -2.177, -2.309], [-3.079, -5.442, -2.309], [-4.618, 2.177, -2.309], [-6.157, -1.088, -2.309], [-3.079, -4.354, -0.77], [-1.539, 1.088, -0.77], [-3.079, 0.0, -0.77], [-4.618, -3.265, -0.77], [-6.157, 0.0, -0.77], [-7.696, -3.265, -0.77], [0.0, 0.0, -0.77], [-1.539, -3.265, -0.77], [-6.157, -4.354, -0.77], [-4.618, 1.088, -0.77], [-1.539, -2.177, 0.77], [-3.079, -5.442, 0.77], [-4.618, -6.531, 0.77], [-3.079, -1.088, 0.77], [-4.618, 2.177, 0.77], [-6.157, -1.088, 0.77], [-7.696, -2.177, 0.77], [-6.157, 3.265, 0.77], [-4.618, -2.177, 0.77], [-6.157, -5.442, 0.77], [0.0, 0.0, 2.309], [-1.539, -3.265, 2.309], [-3.079, -4.354, 2.309], [-1.539, 1.088, 2.309], [-6.157, -4.354, 2.309], [-4.618, 1.088, 2.309], [-6.157, 0.0, 2.309], [-7.696, -3.265, 2.309], [-3.079, 0.0, 2.309], [-4.618, -3.265, 2.309], [-7.696, -2.177, 3.848], [-6.157, 3.265, 3.848], [-1.539, -2.177, 3.848], [-3.079, -5.442, 3.848], [-4.618, -2.177, 3.848], [-6.157, -5.442, 3.848], [-4.618, 2.177, 3.848], [-6.157, -1.088, 3.848], [-4.618, -6.531, 3.848], [-3.079, -1.088, 3.848], [-6.155, -0.005, 5.382], [-7.701, -3.268, 5.386], [-0.002, 0.002, 5.392], [-1.536, -3.269, 5.374], [-3.084, -0.003, 5.393], [-4.616, -3.271, 5.392], [-6.159, -4.353, 5.399], [-4.62, 1.09, 5.376], [-3.078, -4.356, 5.386], [-1.544, 1.087, 5.388], [-1.538, -2.17, 6.893], [-4.618, 2.179, 6.909], [-4.624, -6.522, 6.915], [-6.159, -1.115, 6.908], [-7.704, -2.18, 6.919], [-3.085, -5.439, 6.927], [-4.622, -2.195, 6.94], [-3.08, -1.097, 6.94], [-6.16, 3.277, 6.948], [-6.159, -5.435, 6.957], [-1.525, -3.318, 8.383], [-4.627, 1.039, 8.387], [-6.145, -0.045, 8.439], [-4.63, -7.598, 8.459], [-3.096, -4.349, 8.475], [-7.695, -3.264, 8.468], [-4.628, -3.256, 8.522], [-3.09, -8.672, 8.502], [-3.055, -0.015, 8.505], [-6.179, -4.366, 8.54], [-1.488, -2.244, 9.853], [-4.642, -6.424, 9.918], [-4.75, 2.084, 9.913], [-3.065, -5.399, 9.986], [-7.651, -2.131, 9.996], [-6.134, -1.022, 10.034], [-4.578, -2.091, 10.057], [-6.167, 3.319, 10.061], [-2.978, -1.076, 10.066], [-6.307, -5.5, 10.106], [-4.633, -2.986, 11.242], [-7.728, -4.388, 11.762], [-6.07, 0.375, 11.8], [-3.131, 1.635, 11.94], [-1.512, -0.995, 11.979], [-3.161, -5.93, 12.064], [-7.695, -0.552, 12.914], [-6.224, -3.531, 12.995], [-5.454, -1.229, 12.98], [-3.01, -1.984, 13.007], [-6.086, 3.821, 13.124], [-6.907, -5.647, 13.124], [-4.627, 0.878, 13.094], [-3.849, -4.279, 13.069], [-6.994, 1.699, 13.088], [-8.389, -2.928, 13.157], [-4.711, -6.416, 13.206], [-2.394, 0.237, 13.229], [-6.901, -2.034, 14.18], [-2.349, -3.484, 14.194], [-5.407, -4.867, 14.246], [-3.924, -0.638, 14.199], [-5.433, 2.31, 14.28], [-3.849, -7.854, 14.376], [-2.378, 0.127, 15.433], [-3.85, -4.209, 15.399], [-6.968, 1.579, 15.403], [-6.946, -5.666, 15.417], [-8.422, -2.758, 15.421], [-5.428, -1.309, 15.392], [-4.644, 0.848, 15.452], [-6.2, -3.458, 15.439], [-3.106, -2.051, 15.42], [-6.156, 3.742, 15.501], [-4.677, -6.376, 15.483], [-7.709, -0.59, 15.415], [-3.118, 1.586, 16.624], [-4.645, -2.763, 16.565], [-1.58, -1.328, 16.6], [-7.697, -4.215, 16.617], [-3.087, -5.668, 16.582], [-6.2, 0.118, 16.591], [-4.634, -6.377, 17.731], [-3.118, -2.052, 17.725], [-6.177, 3.755, 17.726], [-6.169, -3.475, 17.748], [-7.724, -0.597, 17.737], [-4.663, 0.842, 17.73], [-6.947, -5.659, 17.796], [-5.42, -1.326, 17.775], [-2.338, 0.125, 17.78], [-8.465, -2.748, 17.782], [-3.876, -4.214, 17.766], [-6.964, 1.567, 17.774], [-5.394, -4.936, 18.93], [-3.887, -0.599, 18.909], [-3.851, -7.846, 18.891], [-6.943, -2.03, 18.95], [-2.351, -3.5, 18.911], [-5.427, 2.305, 18.902], [-3.856, -4.212, 20.092], [-2.307, 0.116, 20.013], [-8.506, -2.731, 20.072], [-5.407, -1.318, 20.093], [-6.954, 1.574, 20.063], [-6.978, -5.65, 20.036], [-6.15, -3.478, 20.114], [-4.676, 0.852, 20.09], [-4.573, -6.384, 20.088], [-7.735, -0.575, 20.116], [-3.111, -2.043, 20.107], [-6.166, 3.773, 20.097]]}}], "notes_on_the_results": {"notes": ["the search could add or remove atoms at the chemical potentials given, as if from a reservoir, and the interface energy includes what that gained; had the two crystals been their only source, with pure elements left over, the same cells would give 2.44 J/m², or less if those elements reacted in turn", "the learned potential has this contact's own cell up to 5% from r²SCAN's, so its choice of cells, and the strain energy that the interface energy rests on, are less sure"]}, "run_times": ["structure search with the learned potential PET-MAD, 5 runs (183 to 254 atoms): 855 to 2,461 s each on 16 vCPUs (AMD EPYC, Intel Xeon).", "r²SCAN relaxation in our DFT code, 2 runs (236 to 254 atoms): 429 to 894 s each on 16 vCPUs (Intel Xeon).", "r²SCAN single point in our DFT code (254 atoms): 1,459 s on 16 vCPUs (Intel Xeon).", "r²SCAN single point in our DFT code (236 atoms): 395 s on 16 vCPUs (Intel Xeon)."]}